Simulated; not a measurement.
{"formula": "PoCl", "space_group": "C2/m", "property": "electric field gradients and quadrupole couplings", "method": {"name": "r²SCAN+rVV10", "program": "dft", "known_error": "In our tests on 74 crystals, 83 quadrupole couplings of various elements lay typically 10% from the measured ones, and within 25% four times in five, though small ones can be far off."}, "notes": ["The gradients are for atoms at rest. Vzz is the tensor's principal value of largest size. A coupling is the size of eQVzz/h, for the isotope's tabulated quadrupole moment Q (Stone, IAEA, INDC(NDS)-0833, 2021). A site's number counts its element's sites in the structure's order.", "Spin–orbit coupling is left out, which can move the gradients at and beside Po. In our tests it moved some heavy elements' by next to nothing, and Bi's in Bi₂Se₃ by over half.", "We haven't compared a gradient at Po1 and Po2 with measurement, so the known error doesn't cover it.", "The remaining notes are on the crystal's structure and ground state.", "Nearly all the compounds of Po from which the hull is built are copies of like elements' compounds, so a missing competing phase is likelier than usual.", "The ground state's two gaps alone don't show whether spin–orbit coupling has inverted the bands.", "Without spin–orbit coupling, the gap in r²SCAN+rVV10 of a compound of Pb, Bi or Po can be far wider than the real one, as it is in PbTe and Bi₂Te₃."], "values": {"sites": {"Po1": {"Vzz_1e21_V_per_m2": 103, "asymmetry": 0.14}, "Po2": {"Vzz_1e21_V_per_m2": -175, "asymmetry": 0.04}, "Cl1": {"Vzz_1e21_V_per_m2": 22.1, "asymmetry": 0.04, "Vzz_axis": "towards a neighbouring Po", "isotope": "35Cl", "quadrupole_coupling_size_MHz": 43.6, "highest_NQR_line_MHz": 21.8}, "Cl2": {"Vzz_1e21_V_per_m2": -10.3, "asymmetry": 0.01, "Vzz_axis": "at 89° to its shortest bond (to Po)", "isotope": "35Cl", "quadrupole_coupling_size_MHz": 20.4, "highest_NQR_line_MHz": 10.2}}}, "structure": {"cell": {"a": 13.65, "b": 4.249, "c": 10.244, "beta": 124.6}, "sites": [["Po", "4i", 0.0702, 0, 0.345], ["Po", "4i", 0.2994, 0, 0.7124], ["Cl", "4i", 0.1084, 0, 0.9453], ["Cl", "4i", 0.363, 0, 0.3198]], "relaxed_in": "r²SCAN+rVV10", "starting_structure": "a guess, made by putting other elements into another crystal's structure, with its cell estimated from like compounds, by learned potentials and a fit to DFT's volumes"}, "ground_state": {"method": "r²SCAN+rVV10", "program": "dft", "energy_above_hull_meV_per_atom": 19, "magnetic_order": "none"}, "notes_on_the_results": {"notes": ["By Löwdin's projections, Cl1's p orbital along the axis of Vzz holds 1.54 electrons, and the two across it 1.95 each on average; Cl2's p orbital along the axis of Vzz holds 1.95 electrons, and the two across it 1.79 each on average. These counts move charge from anions to cations, so they compare only between sites with like neighbours, and to about 0.03 electron. In our tests such counts followed large changes of a gradient, but not always those of about 10%."]}, "run_times": {"this_property": ["r²SCAN+rVV10 single point with electric field gradients (8 atoms, 180 k-points): 56 s on 4 vCPUs (Intel Xeon).", "r²SCAN+rVV10 single point (8 atoms, 180 k-points): 65 s on 4 vCPUs (Intel Xeon).", "Together these used 8.1 vCPU-minutes."]}}